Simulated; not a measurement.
{"formula": "K2PaWO6", "space_group": "Fm-3m", "property": "orbital make-up of the electronic states", "method": {"name": "r²SCAN, with Löwdin's projections of the states", "program": "our DFT code", "known_error": "In our tests on 61 crystals, our DFT code and VASP agreed within 0.05 eV on a centre and 1 point on a share nine times in ten, but another choice of orbitals often changes a share by 10 to 60% of itself, and typically moves a centre by 0.1 eV, or by 0.3 for an early metal's d and 0.7 for a metal's p."}, "notes": ["Our DFT code projects the states on free atoms' orbitals, made orthogonal by Löwdin's method, and our own script averages over energy, so counts and shares are approximate.", "A shell's centre is the mean energy of the middle 80% of its filled states, over all its element's atoms, and its marks are the means around their 10% and 90% points. Its count includes its share of the bonds, so a formally empty shell has one too.", "What a shell has below the lowest energy that is counted, as in the 2s bands of N, O and F, is left out, so its count can be short.", "Energies are from the Fermi level, and states are counted down to −12 eV, or −17 for K 3p. A shell may have gaps between its marks, so its centre is a mean and needn't be a level. Weight in a distant band can pull a mark far out, and the centre too.", "In reality the 5f states of Pa are much changed by spin–orbit coupling and by correlation, which are left out, so their figures are only a rough guide.", "Densities of states are of both spins, and are converged to about 5%, except beside narrow peaks and in dips. Those at the Fermi level are averaged over about 0.1 eV, so beside a steep edge they take in its tail.", "The empty d shell of K isn't projected on, though those of Ca, Sr and Ba are. So the other atoms' figures take in part of that weight, and can read up to about a fifth higher than they would beside one of those three.", "The rest of the states lies in shells that aren't named, such as most elements' outer s, or in no orbital, as between the atoms. Most metals' empty p shells aren't projected on, so their neighbours' counts and shares take in part of that weight.", "The d shell of Pa is wide enough to take in part of the neighbours' states, so its weight in the filled states and at the Fermi level can be too high.", "These states are calculated without spin–orbit coupling, which would split W 5d.", "The remaining notes are on the crystal's structure and ground state.", "Few compounds of Pa have been made, so a missing competing phase is likelier than usual.", "Without a U, r²SCAN can turn an insulating oxide or halide with moments into a metal.", "The magnetic orders were compared without spin–orbit coupling, which is strong on W, and can change which is lowest.", "r²SCAN can give a metal moments that are too large, or that the real one lacks, and can choose the wrong order."], "caution": "The crystal's structure or ground state is in some doubt; see the notes after the results.", "structure": {"cell": {"a": 8.301}, "sites": [["K", "8c", 0.25, 0.25, 0.25], ["Pa", "4a", 0, 0, 0], ["W", "4b", 0.5, 0.5, 0.5], ["O", "24e", 0.2638, 0, 0]], "relaxed_in": "r²SCAN", "starting_structure": "a calculated one from the Alexandria database"}, "values": {"filled_shells": {"K 3p": {"electrons_per_atom": 5.9, "centre_eV": -14.63, "lower_mark_eV": -14.7, "upper_mark_eV": -14.6}, "Pa 6d": {"electrons_per_atom": 1.7, "centre_eV": -5.8, "lower_mark_eV": -7.8, "upper_mark_eV": -3.0}, "Pa 5f": {"electrons_per_atom": 1.5, "centre_eV": -4.57, "lower_mark_eV": -6.5, "upper_mark_eV": -1.2}, "W 5d": {"electrons_per_atom": 3.2, "centre_eV": -6.04, "lower_mark_eV": -7.7, "upper_mark_eV": -0.3}, "O 2p": {"electrons_per_atom": 4.8, "centre_eV": -5.11, "lower_mark_eV": -7.2, "upper_mark_eV": -3.5}}, "states_at_the_fermi_level_per_eV_per_atom": 0.43, "mean_states_per_eV_per_atom_in_ranges_from_the_fermi_level": {"−1.5 to 0 eV": 0.067, "−0.3 to 0 eV": 0.3, "0 to 0.3 eV": 0.32, "0 to 1.5 eV": 0.64}, "shares_at_the_fermi_level_percent": {"W 5d": 49, "Pa 5f": 31, "O 2p": 12, "Pa 6d": 6, "the rest": 2}, "states_at_the_fermi_level_per_eV_per_atom_of_its_element": {"Pa 6d": 0.25, "Pa 5f": 1.32, "W 5d": 2.07, "O 2p": 0.087}}, "ground_state": {"method": "r²SCAN", "program": "our DFT code", "energy_above_hull_meV_per_atom": 64, "magnetic_order": "ferromagnetic"}, "notes_on_the_results": {"notes": ["Within 1.5 eV of the Fermi level the density of states, per eV and atom and averaged over about 0.1 eV, is highest (1.42) at +0.70 eV. It stays above half of that from +0.53 to +0.83 eV. Unaveraged, it is under 0.002, as in a gap or a very light band, from about −3.13 to −0.38 eV.", "The remaining notes are on the crystal's structure and ground state.", "The crystal's relaxation began in space group I4/mmm with 10 atoms in the primitive cell, and ended within 0.03 Å of the higher symmetry of space group Fm-3m.", "The W ions lie on a symmetry axis and, by a rough count from the net moment, may have their d level partly filled. Uniform strains that split it led to no clearly lower state, but no run started from a Jahn–Teller distortion that alternates from ion to ion. So r²SCAN could have missed a gap that needs such a distortion, or an order of the orbitals or charges."]}, "run_times": {"this_property": ["Our DFT code, r²SCAN single point with density of states (10 atoms, 8×8×8 k-mesh, 14×14×14 k-mesh for the density of states, spin-polarised): 15 s on 16 vCPUs (AMD EPYC)."]}}